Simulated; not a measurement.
{"formula": "Be3Mn4Si3O12S", "space_group": "P-43n", "property": "orbital make-up of the electronic states", "method": {"name": "r²SCAN+U (U = 1.7 eV on Mn), with Löwdin's projections of the states", "program": "our DFT code", "known_error": "In our tests on eleven compounds of Cr to Ni, VASP's U, which acts on other orbitals than our DFT code's, gave the d states 1 to 9 points more of the valence edge, in one made the lowest empty state another band's, and moved the d states' centre up by up to 0.4 eV and the anion's p down by up to 0.6 in the five where those were compared, while another choice of orbitals often changes a share by 10 to 60% of itself."}, "notes": ["Our DFT code projects the states on free atoms' orbitals, made orthogonal by Löwdin's method, and our own script averages over energy, so counts and shares are approximate.", "A shell's centre is the mean energy of the middle 80% of its filled states, over all its element's atoms, and its marks are the means around their 10% and 90% points. Its count includes its share of the bonds, so a formally empty shell has one too.", "What a shell has below the lowest energy that is counted, as in the 2s bands of N, O and F, is left out, so its count can be short.", "Energies are from the valence-band top, and states are counted down to −12 eV. A shell may have gaps between its marks, so its centre is a mean and needn't be a level. Weight in a distant band can pull a mark far out, and the centre too.", "The U lowers the filled states of the shell that it acts on and raises the empty ones, so these figures depend on its size.", "The shares of the highest filled and the lowest empty state are means over any states that are degenerate with them. Those within 0.3 eV can differ, since a flatter band nearby can outweigh that state.", "The remaining notes are on the crystal's structure and ground state.", "In our tests on oxides, the gap in r²SCAN with a U missed measured ones by 0.5 eV on average, and was about as often too wide as too narrow.", "r²SCAN+U can choose the wrong magnetic order, or give one to a crystal that really has none."], "caution": "Some of these results are doubtful; see the notes after them.", "values": {"filled_shells": {"Mn 3d": {"electrons_per_atom": 5.2, "centre_eV": -2.05, "lower_mark_eV": -4.3, "upper_mark_eV": -0.3}, "Si 3p": {"electrons_per_atom": 0.9, "centre_eV": -5.06, "lower_mark_eV": -6.2, "upper_mark_eV": -2.5}, "O 2p": {"electrons_per_atom": 5.2, "centre_eV": -3.61, "lower_mark_eV": -6.4, "upper_mark_eV": -1.3}, "S 3p": {"electrons_per_atom": 5.2, "centre_eV": -1.81, "lower_mark_eV": -3.4, "upper_mark_eV": -0.1}}, "shares_within_0.3_eV_of_the_valence_band_top_percent": {"Mn 3d": 43, "O 2p": 26, "S 3p": 26, "the rest": 4}, "shares_within_0.3_eV_of_the_conduction_band_bottom_percent": {"O 2p": 4, "Mn 3d": 2, "S 3p": 1, "Si 3p": 1, "the rest": 93}, "shares_of_the_highest_filled_state_percent": {"Mn 3d": 40, "S 3p": 34, "O 2p": 23, "the rest": 3}, "shares_of_the_lowest_empty_state_percent": {"O 2p": 2, "Mn 3d": 1, "the rest": 97}}, "structure": {"cell": {"a": 8.296}, "sites": [["Be", "6c", 0.25, 0.5, 0], ["Mn", "8e", 0.171, 0.171, 0.171], ["Si", "6d", 0.25, 0, 0.5], ["O", "24i", 0.0828, 0.3589, 0.6414], ["S", "2a", 0, 0, 0]], "relaxed_in": "r²SCAN+U (U = 1.7 eV on Mn)", "starting_structure": "a calculated one from the Materials Project"}, "ground_state": {"method": "r²SCAN+U", "program": "our DFT code", "energy_above_hull_meV_per_atom": 0, "magnetic_order": "antiferromagnetic"}, "notes_on_the_results": {"notes": ["The rest of the states lies in shells that aren't named, such as most elements' outer s, or in no orbital, as between the atoms. At the conduction-band bottom it is so large that the named shells are a poor description. Most metals' empty p shells aren't projected on, so their neighbours' counts and shares take in part of that weight."]}, "run_times": {"this_property": ["Our DFT code, r²SCAN+U single point with density of states (46 atoms, 3×3×3 k-mesh, 7×7×7 k-mesh for the density of states, spin-polarised): 3.9 min on 16 vCPUs (AMD EPYC)."]}}